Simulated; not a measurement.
{"series": "A free film of monoclinic (P2₁/c) ZrO2 with (-111) faces, 5 layers of cations thick, at its crystal's own lattice, with n × (H2O taken up) on each face of the cell", "what_changes": "the number n", "about": "These values are gathered from the members' own records, and the series may have further members that aren't given here. A pair of members is compared in the methods that have both. The methods disagree on it if two put it in opposite orders, each by more than any stated margin, and it's otherwise too close to tell if one is within that margin. Signs are counted likewise. A percentage is null where the mean size is within the margin. Agreement between methods doesn't show that they're right.", "quantities": [{"quantity": "the mean surface energy of its two faces, against free H2O at 0 K, in J/m²", "methods_and_checks": ["Single points, in VASP unless another code is named, on r²SCAN+rVV10 structures that the learned potential PET-MAD searched, at 0 K with static nuclei. One-shot HSE06 is HSE06's energy and levels on r²SCAN+rVV10's orbitals, without self-consistency. r²SCAN+rVV10's adsorption energies of water, with no vibrations, against 10 heats measured on oxides' powders: 39% off on average (our mark is 25%), and 10 are too large in size; the changes between them are 59% off (mark 50%), and 26 of 33 go the right way. This missed our marks. r²SCAN+rVV10's adsorption energies of water and ammonia, with no vibrations, against 6 from thermal desorption off single faces of TiO2 and MgO: 24% off on average (our mark is 25%), and 5 are too large in size; the changes between them are 40% off (mark 50%), and 6 of 6 go the right way. This met our marks. r²SCAN+rVV10's surface energies with water, against 7 measured on powders: 62% off on average (our mark is 25%), and 0 are too large in size; the changes between them are 92% off (mark 50%), and 13 of 17 go the right way. This missed our marks. A search with twice the effort, from another seed, found a lower form, by over 0.02 J/m², in 3 of 34 films with an ending or moved ions that keep their phase. The largest gain was 0.09 J/m², or 8% of their mean surface energy. The records give the forms so found, but a film with no such start may have missed as much."], "members": [{"member": "n = 1", "r²SCAN+rVV10": 0.799, "r²SCAN": 0.639, "PBEsol": 0.608, "LDA": 0.676, "one-shot HSE06": 0.621}, {"member": "n = 2", "r²SCAN+rVV10": 0.323, "r²SCAN": 0.204, "PBEsol": 0.168, "LDA": 0.116, "one-shot HSE06": 0.22}, {"member": "n = 3", "r²SCAN+rVV10": -0.075, "r²SCAN": -0.14, "PBEsol": -0.19, "LDA": -0.382, "one-shot HSE06": -0.063}, {"member": "n = 4", "note": "Some of its molecules are on no cation, and its levels depend on how those are turned, so they aren't compared.", "r²SCAN+rVV10": -0.393, "r²SCAN": -0.417, "PBEsol": -0.496, "LDA": -0.803, "one-shot HSE06": -0.297}, {"member": "n = 5", "note": "Some of its molecules are on no cation, and its levels depend on how those are turned, so they aren't compared.", "r²SCAN+rVV10": -0.697, "r²SCAN": -0.684, "PBEsol": -0.823, "LDA": -1.263, "one-shot HSE06": -0.529}, {"member": "n = 6", "note": "Some of its molecules are on no cation, and its levels depend on how those are turned, so they aren't compared.", "r²SCAN+rVV10": -0.954, "r²SCAN": -0.896, "PBEsol": -1.019, "LDA": -1.568, "one-shot HSE06": -0.674}], "agreement": {"margin": 0.02, "all methods": {"on_each_member's_sign": {"agree": 6, "disagree": 0}, "on_each_pair's_order": {"agree": 15, "disagree": 0}}, "r²SCAN against r²SCAN+rVV10": {"on_each_member's_sign": {"agree": 6, "disagree": 0}, "on_each_pair's_order": {"agree": 15, "disagree": 0}, "mean_difference": -0.0495, "mean_absolute_difference_as_percent_of_the_mean_size": 13.5, "mean_absolute_difference_in_changes_between_members_as_percent_of_their_mean_size": 12.6}, "PBEsol against r²SCAN+rVV10": {"on_each_member's_sign": {"agree": 6, "disagree": 0}, "on_each_pair's_order": {"agree": 15, "disagree": 0}, "mean_difference": -0.126, "mean_absolute_difference_as_percent_of_the_mean_size": 23.3, "mean_absolute_difference_in_changes_between_members_as_percent_of_their_mean_size": 6.6}, "LDA against r²SCAN+rVV10": {"on_each_member's_sign": {"agree": 6, "disagree": 0}, "on_each_pair's_order": {"agree": 15, "disagree": 0}, "mean_difference": -0.371, "mean_absolute_difference_as_percent_of_the_mean_size": 68.7, "mean_absolute_difference_in_changes_between_members_as_percent_of_their_mean_size": 29.9}, "one-shot HSE06 against r²SCAN+rVV10": {"on_each_member's_sign": {"agree": 6, "disagree": 0}, "on_each_pair's_order": {"agree": 15, "disagree": 0}, "mean_difference": 0.0458, "mean_absolute_difference_as_percent_of_the_mean_size": 25.8, "mean_absolute_difference_in_changes_between_members_as_percent_of_their_mean_size": 26.2}}}, {"quantity": "the film's energy over the compound's usual crystal, against free H2O at 0 K, in meV per cation", "methods_and_checks": ["Single points, in VASP unless another code is named, on r²SCAN+rVV10 structures that the learned potential PET-MAD searched, at 0 K with static nuclei. One-shot HSE06 is HSE06's energy and levels on r²SCAN+rVV10's orbitals, without self-consistency. r²SCAN+rVV10's adsorption energies of water, with no vibrations, against 10 heats measured on oxides' powders: 39% off on average (our mark is 25%), and 10 are too large in size; the changes between them are 59% off (mark 50%), and 26 of 33 go the right way. This missed our marks. r²SCAN+rVV10's adsorption energies of water and ammonia, with no vibrations, against 6 from thermal desorption off single faces of TiO2 and MgO: 24% off on average (our mark is 25%), and 5 are too large in size; the changes between them are 40% off (mark 50%), and 6 of 6 go the right way. This met our marks. r²SCAN+rVV10's surface energies with water, against 7 measured on powders: 62% off on average (our mark is 25%), and 0 are too large in size; the changes between them are 92% off (mark 50%), and 13 of 17 go the right way. This missed our marks. A search with twice the effort, from another seed, found a lower form, by over 0.02 J/m², in 3 of 34 films with an ending or moved ions that keep their phase. The largest gain was 0.09 J/m², or 8% of their mean surface energy. The records give the forms so found, but a film with no such start may have missed as much."], "members": [{"member": "n = 1", "r²SCAN+rVV10": 221.4, "r²SCAN": 177.0, "PBEsol": 168.5, "LDA": 187.3, "one-shot HSE06": 172.0}, {"member": "n = 2", "r²SCAN+rVV10": 89.6, "r²SCAN": 56.6, "PBEsol": 46.6, "LDA": 32.1, "one-shot HSE06": 60.9}, {"member": "n = 3", "r²SCAN+rVV10": -20.7, "r²SCAN": -38.8, "PBEsol": -52.7, "LDA": -105.7, "one-shot HSE06": -17.5}, {"member": "n = 4", "note": "Some of its molecules are on no cation, and its levels depend on how those are turned, so they aren't compared.", "r²SCAN+rVV10": -108.8, "r²SCAN": -115.6, "PBEsol": -137.5, "LDA": -222.3, "one-shot HSE06": -82.4}, {"member": "n = 5", "note": "Some of its molecules are on no cation, and its levels depend on how those are turned, so they aren't compared.", "r²SCAN+rVV10": -193.1, "r²SCAN": -189.6, "PBEsol": -227.9, "LDA": -349.9, "one-shot HSE06": -146.7}, {"member": "n = 6", "note": "Some of its molecules are on no cation, and its levels depend on how those are turned, so they aren't compared.", "r²SCAN+rVV10": -264.3, "r²SCAN": -248.2, "PBEsol": -282.4, "LDA": -434.4, "one-shot HSE06": -186.6}], "agreement": {"margin": 3.0, "all methods": {"on_each_member's_sign": {"agree": 6, "disagree": 0}, "on_each_pair's_order": {"agree": 15, "disagree": 0}}, "r²SCAN against r²SCAN+rVV10": {"on_each_member's_sign": {"agree": 6, "disagree": 0}, "on_each_pair's_order": {"agree": 15, "disagree": 0}, "mean_difference": -13.8, "mean_absolute_difference_as_percent_of_the_mean_size": 13.6, "mean_absolute_difference_in_changes_between_members_as_percent_of_their_mean_size": 12.6}, "PBEsol against r²SCAN+rVV10": {"on_each_member's_sign": {"agree": 6, "disagree": 0}, "on_each_pair's_order": {"agree": 15, "disagree": 0}, "mean_difference": -34.9, "mean_absolute_difference_as_percent_of_the_mean_size": 23.3, "mean_absolute_difference_in_changes_between_members_as_percent_of_their_mean_size": 6.5}, "LDA against r²SCAN+rVV10": {"on_each_member's_sign": {"agree": 6, "disagree": 0}, "on_each_pair's_order": {"agree": 15, "disagree": 0}, "mean_difference": -103.0, "mean_absolute_difference_as_percent_of_the_mean_size": 68.7, "mean_absolute_difference_in_changes_between_members_as_percent_of_their_mean_size": 29.9}, "one-shot HSE06 against r²SCAN+rVV10": {"on_each_member's_sign": {"agree": 6, "disagree": 0}, "on_each_pair's_order": {"agree": 15, "disagree": 0}, "mean_difference": 12.6, "mean_absolute_difference_as_percent_of_the_mean_size": 25.8, "mean_absolute_difference_in_changes_between_members_as_percent_of_their_mean_size": 26.3}}}, {"quantity": "the film's gap, in eV", "methods_and_checks": ["Single points, in VASP unless another code is named, on r²SCAN+rVV10 structures that the learned potential PET-MAD searched, at 0 K with static nuclei. One-shot HSE06 is HSE06's energy and levels on r²SCAN+rVV10's orbitals, without self-consistency. The crystals' ionisation energies in HSE06, one-shot or self-consistent, against 9 from photoemission on oxides and GaN: 7% off on average (our mark is 10%), and 3 are too large in size; the changes between them are 71% off (mark 50%), and 24 of 27 go the right way. This missed our marks. A search with twice the effort, from another seed, found a lower form, by over 0.02 J/m², in 3 of 34 films with an ending or moved ions that keep their phase. The largest gain was 0.09 J/m², or 8% of their mean surface energy. The records give the forms so found, but a film with no such start may have missed as much. With hydrogen on the faces, the levels depend on which of several nearly tied arrangements is lowest. In 33 of our first 94 watered films with several forms, those within 0.1 eV of each other differed by over 0.5 eV in the vacuum's step, and by up to 1.9 eV, or 30% of an ionisation energy. One-shot gaps are wider than self-consistent ones by 10% in TiO2, 32% in CeO2, and within 5% of them in our other compounds that had both."], "members": [{"member": "n = 1", "r²SCAN+rVV10": 4.22, "one-shot HSE06": 5.39}, {"member": "n = 2", "r²SCAN+rVV10": 4.23, "one-shot HSE06": 5.4}, {"member": "n = 3", "r²SCAN+rVV10": 4.24, "one-shot HSE06": 5.41}, {"member": "n = 4", "note": "Some of its molecules are on no cation, and its levels depend on how those are turned, so they aren't compared."}, {"member": "n = 5", "note": "Some of its molecules are on no cation, and its levels depend on how those are turned, so they aren't compared."}, {"member": "n = 6", "note": "Some of its molecules are on no cation, and its levels depend on how those are turned, so they aren't compared."}], "agreement": {"margin": 0.05, "one-shot HSE06 against r²SCAN+rVV10": {"on_each_member's_sign": {"agree": 3, "disagree": 0}, "on_each_pair's_order": {"agree": 0, "disagree": 0, "too_close_to_tell": 3}, "mean_difference": 1.17, "mean_absolute_difference_as_percent_of_the_mean_size": 27.7, "mean_absolute_difference_in_changes_between_members_as_percent_of_their_mean_size": null}}}, {"quantity": "the crystal's ionisation energy through the film's faces, as their mean, in eV", "methods_and_checks": ["Single points, in VASP unless another code is named, on r²SCAN+rVV10 structures that the learned potential PET-MAD searched, at 0 K with static nuclei. One-shot HSE06 is HSE06's energy and levels on r²SCAN+rVV10's orbitals, without self-consistency. The crystals' ionisation energies in HSE06, one-shot or self-consistent, against 9 from photoemission on oxides and GaN: 7% off on average (our mark is 10%), and 3 are too large in size; the changes between them are 71% off (mark 50%), and 24 of 27 go the right way. This missed our marks. A search with twice the effort, from another seed, found a lower form, by over 0.02 J/m², in 3 of 34 films with an ending or moved ions that keep their phase. The largest gain was 0.09 J/m², or 8% of their mean surface energy. The records give the forms so found, but a film with no such start may have missed as much. With hydrogen on the faces, the levels depend on which of several nearly tied arrangements is lowest. In 33 of our first 94 watered films with several forms, those within 0.1 eV of each other differed by over 0.5 eV in the vacuum's step, and by up to 1.9 eV, or 30% of an ionisation energy. One-shot gaps are wider than self-consistent ones by 10% in TiO2, 32% in CeO2, and within 5% of them in our other compounds that had both."], "members": [{"member": "n = 1", "r²SCAN+rVV10": 6.49, "one-shot HSE06": 7.22}, {"member": "n = 2", "r²SCAN+rVV10": 6.62, "one-shot HSE06": 7.35}, {"member": "n = 3", "r²SCAN+rVV10": 6.21, "one-shot HSE06": 6.94}, {"member": "n = 4", "note": "Some of its molecules are on no cation, and its levels depend on how those are turned, so they aren't compared."}, {"member": "n = 5", "note": "Some of its molecules are on no cation, and its levels depend on how those are turned, so they aren't compared."}, {"member": "n = 6", "note": "Some of its molecules are on no cation, and its levels depend on how those are turned, so they aren't compared."}], "agreement": {"margin": 0.05, "one-shot HSE06 against r²SCAN+rVV10": {"on_each_member's_sign": {"agree": 3, "disagree": 0}, "on_each_pair's_order": {"agree": 3, "disagree": 0}, "mean_difference": 0.73, "mean_absolute_difference_as_percent_of_the_mean_size": 11.3, "mean_absolute_difference_in_changes_between_members_as_percent_of_their_mean_size": 0.0}}}, {"quantity": "the energy of the change from the bare film, against free H2O at 0 K, in eV for each (H2O taken up)", "methods_and_checks": ["Single points, in VASP unless another code is named, on r²SCAN+rVV10 structures that the learned potential PET-MAD searched, at 0 K with static nuclei. One-shot HSE06 is HSE06's energy and levels on r²SCAN+rVV10's orbitals, without self-consistency. r²SCAN+rVV10's adsorption energies of water, with no vibrations, against 10 heats measured on oxides' powders: 39% off on average (our mark is 25%), and 10 are too large in size; the changes between them are 59% off (mark 50%), and 26 of 33 go the right way. This missed our marks. r²SCAN+rVV10's adsorption energies of water and ammonia, with no vibrations, against 6 from thermal desorption off single faces of TiO2 and MgO: 24% off on average (our mark is 25%), and 5 are too large in size; the changes between them are 40% off (mark 50%), and 6 of 6 go the right way. This met our marks. r²SCAN+rVV10's surface energies with water, against 7 measured on powders: 62% off on average (our mark is 25%), and 0 are too large in size; the changes between them are 92% off (mark 50%), and 13 of 17 go the right way. This missed our marks. A search with twice the effort, from another seed, found a lower form, by over 0.02 J/m², in 3 of 34 films with an ending or moved ions that keep their phase. The largest gain was 0.09 J/m², or 8% of their mean surface energy. The records give the forms so found, but a film with no such start may have missed as much."], "members": [{"member": "n = 1", "r²SCAN+rVV10": -1.56, "r²SCAN": -1.388, "PBEsol": -1.312, "LDA": -1.71, "one-shot HSE06": -1.17}, {"member": "n = 2", "r²SCAN+rVV10": -1.439, "r²SCAN": -1.296, "PBEsol": -1.266, "LDA": -1.631, "one-shot HSE06": -1.141}, {"member": "n = 3", "r²SCAN+rVV10": -1.327, "r²SCAN": -1.182, "PBEsol": -1.175, "LDA": -1.547, "one-shot HSE06": -1.022}, {"member": "n = 4", "note": "Some of its molecules are on no cation, and its levels depend on how those are turned, so they aren't compared.", "r²SCAN+rVV10": -1.216, "r²SCAN": -1.078, "PBEsol": -1.093, "LDA": -1.452, "one-shot HSE06": -0.929}, {"member": "n = 5", "note": "Some of its molecules are on no cation, and its levels depend on how those are turned, so they aren't compared.", "r²SCAN+rVV10": -1.141, "r²SCAN": -1.011, "PBEsol": -1.055, "LDA": -1.417, "one-shot HSE06": -0.871}, {"member": "n = 6", "note": "Some of its molecules are on no cation, and its levels depend on how those are turned, so they aren't compared.", "r²SCAN+rVV10": -1.07, "r²SCAN": -0.94, "PBEsol": -0.97, "LDA": -1.321, "one-shot HSE06": -0.793}], "agreement": {"margin": 0.03, "all methods": {"on_each_member's_sign": {"agree": 6, "disagree": 0}, "on_each_pair's_order": {"agree": 14, "disagree": 0, "too_close_to_tell": 1}}, "r²SCAN against r²SCAN+rVV10": {"on_each_member's_sign": {"agree": 6, "disagree": 0}, "on_each_pair's_order": {"agree": 15, "disagree": 0}, "mean_difference": 0.143, "mean_absolute_difference_as_percent_of_the_mean_size": 11.1, "mean_absolute_difference_in_changes_between_members_as_percent_of_their_mean_size": 7.5}, "PBEsol against r²SCAN+rVV10": {"on_each_member's_sign": {"agree": 6, "disagree": 0}, "on_each_pair's_order": {"agree": 15, "disagree": 0}, "mean_difference": 0.147, "mean_absolute_difference_as_percent_of_the_mean_size": 11.4, "mean_absolute_difference_in_changes_between_members_as_percent_of_their_mean_size": 30.6}, "LDA against r²SCAN+rVV10": {"on_each_member's_sign": {"agree": 6, "disagree": 0}, "on_each_pair's_order": {"agree": 15, "disagree": 0}, "mean_difference": -0.221, "mean_absolute_difference_as_percent_of_the_mean_size": 17.1, "mean_absolute_difference_in_changes_between_members_as_percent_of_their_mean_size": 23.8}, "one-shot HSE06 against r²SCAN+rVV10": {"on_each_member's_sign": {"agree": 6, "disagree": 0}, "on_each_pair's_order": {"agree": 14, "disagree": 0, "too_close_to_tell": 1}, "mean_difference": 0.304, "mean_absolute_difference_as_percent_of_the_mean_size": 23.6, "mean_absolute_difference_in_changes_between_members_as_percent_of_their_mean_size": 20.1}}}, {"quantity": "the mean surface stress, in N/m", "methods_and_checks": ["Single points, in VASP unless another code is named, on r²SCAN+rVV10 structures that the learned potential PET-MAD searched, at 0 K with static nuclei. One-shot HSE06 is HSE06's energy and levels on r²SCAN+rVV10's orbitals, without self-consistency. It hasn't been checked against measurements. A search with twice the effort, from another seed, found a lower form, by over 0.02 J/m², in 3 of 34 films with an ending or moved ions that keep their phase. The largest gain was 0.09 J/m², or 8% of their mean surface energy. The records give the forms so found, but a film with no such start may have missed as much."], "members": [{"member": "n = 1", "r²SCAN+rVV10": 2.79}, {"member": "n = 2", "r²SCAN+rVV10": 1.93}, {"member": "n = 3", "r²SCAN+rVV10": 1.12}, {"member": "n = 4", "note": "Some of its molecules are on no cation, and its levels depend on how those are turned, so they aren't compared.", "r²SCAN+rVV10": 1.31}, {"member": "n = 5", "note": "Some of its molecules are on no cation, and its levels depend on how those are turned, so they aren't compared.", "r²SCAN+rVV10": 0.94}, {"member": "n = 6", "note": "Some of its molecules are on no cation, and its levels depend on how those are turned, so they aren't compared.", "r²SCAN+rVV10": 1.36}]}]}